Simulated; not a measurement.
{"formula": "Ca2Pb", "space_group": "Pnma", "property": "band gap under pressure", "method": {"name": "r²SCAN, from cells of slightly less and more volume with the shape and atoms relaxed, at 0 K", "program": "dft", "known_error": "In our tests of r²SCAN on nine mostly stiff crystals without moments, the gap's dE/d ln V was on average 1.0 eV from the measured one and its dE/dP 7 meV per GPa, though a soft crystal's error per GPa can be many times that."}, "notes": ["The remaining notes are on the crystal's structure and ground state.", "The ground state's two gaps alone don't show whether spin–orbit coupling has inverted the bands.", "Without spin–orbit coupling, the gap in r²SCAN of a compound of Pb, Bi or Po can be far wider than the real one, as it is in PbTe and Bi₂Te₃.", "With spin–orbit coupling a gap in r²SCAN is usually too narrow, unless the bands are inverted, so it needn't be nearer the real one than the gap without."], "caution": "Some of these results are doubtful; see the notes after them.", "values": {"gap_slope_with_pressure_meV_per_GPa": -128, "gap_slope_with_log_volume_eV": 3.74, "least_direct_gap_slope_with_log_volume_eV": 3.74, "hydrostatic_bulk_modulus_GPa": 29.3}, "structure": {"cell": {"a": 7.991, "b": 5.111, "c": 9.581}, "sites": [["Ca", "4c", 0.021, 0.25, 0.184], ["Ca", "4c", 0.1575, 0.25, 0.5717], ["Pb", "4c", 0.2507, 0.25, 0.8928]], "relaxed_in": "r²SCAN", "starting_structure": "a calculated one from the Materials Project"}, "ground_state": {"method": "r²SCAN", "program": "dft", "energy_above_hull_meV_per_atom": 0, "band_gap_eV": 0.31, "band_gap_with_spin_orbit_eV": 0.19, "magnetic_order": "none"}, "notes_on_the_results": {"notes": ["With 1% less and more volume (steps of 0.01 in ln V), and the shape and atoms relaxed, the pressure changes by +0.30 and −0.29 GPa, which is a bulk modulus of 29.3 GPa. Each 1% of volume changes a by 0.61%, b by 0.13% and c by 0.26%.", "The r²SCAN gap changes by −38 meV when squeezed and by +37 meV when stretched, so dE/d ln V is 3.74 eV and dE/dP is −127.8 meV per GPa.", "The gap stays direct, so the least direct gap has nearly the same slope.", "Spin–orbit coupling may invert the bands, and these values, which leave it out, could then be far off."]}, "run_times": {"this_property": ["r²SCAN relaxation in a fixed cell, 8 runs (12 atoms, 108 k-points): from 10 s (1 step) to 18 s (3 steps) on 16 vCPUs (AMD EPYC), summing to 1.9 min.", "r²SCAN single point with band energies, 3 runs (12 atoms, 60 k-points, bands at 52 k-points): 12 to 15 s each on 16 vCPUs (AMD EPYC), summing to 40 s.", "Together these used 41 vCPU-minutes."]}}